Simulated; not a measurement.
{"formula": "La4Rh8P9", "space_group": "Cmcm", "property": "electric field gradients and quadrupole couplings", "method": {"name": "r²SCAN", "program": "dft", "known_error": "In our tests on 74 crystals, 83 quadrupole couplings of various elements lay typically 10% from the measured ones, and within 25% four times in five, though small ones can be far off."}, "notes": ["The gradients are for atoms at rest. Vzz is the tensor's principal value of largest size. A coupling is the size of eQVzz/h, for the isotope's tabulated quadrupole moment Q (Stone, IAEA, INDC(NDS)-0833, 2021). A site's number counts its element's sites in the structure's order."], "caution": "Some of these results are doubtful; see the notes after them.", "structure": {"cell": {"a": 13.069, "b": 19.027, "c": 5.789}, "sites": [["La", "4c", 0, 0.1115, 0.25], ["La", "4c", 0, 0.6398, 0.25], ["La", "8g", 0.2252, 0.3644, 0.25], ["Rh", "4c", 0, 0.2914, 0.25], ["Rh", "4c", 0, 0.8159, 0.25], ["Rh", "8e", 0.1807, 0, 0], ["Rh", "8e", 0.3944, 0, 0], ["Rh", "8g", 0.2433, 0.6968, 0.25], ["P", "4c", 0, 0.4272, 0.25], ["P", "8g", 0.0798, 0.9362, 0.25], ["P", "8g", 0.2176, 0.5705, 0.25], ["P", "16h", 0.1242, 0.2408, 0.5021]], "relaxed_in": "r²SCAN", "starting_structure": "a measured one from the Crystallography Open Database"}, "values": {"sites": {"La1": {"Vzz_1e21_V_per_m2": -7.55, "asymmetry": 0.88, "Vzz_axis": "along c", "isotope": "139La", "quadrupole_coupling_size_MHz": 37.6, "highest_NQR_line_MHz": 7.39}, "La2": {"Vzz_1e21_V_per_m2": 3.34, "asymmetry": 0.67, "Vzz_axis": "along a", "isotope": "139La", "quadrupole_coupling_size_MHz": 16.6, "highest_NQR_line_MHz": 3.39}, "La3": {"Vzz_1e21_V_per_m2": 6.94, "asymmetry": 0.69, "Vzz_axis": "towards a neighbouring P", "isotope": "139La", "quadrupole_coupling_size_MHz": 34.6, "highest_NQR_line_MHz": 7.03}, "Rh1": {"Vzz_1e21_V_per_m2": 2.77, "asymmetry": 0.85}, "Rh2": {"Vzz_1e21_V_per_m2": 2.83, "asymmetry": 0.07}, "Rh3": {"Vzz_1e21_V_per_m2": 9.47, "asymmetry": 0.09}, "Rh4": {"Vzz_1e21_V_per_m2": 5.65, "asymmetry": 0.1}, "Rh5": {"Vzz_1e21_V_per_m2": -5.62, "asymmetry": 0.07}, "P1": {"Vzz_1e21_V_per_m2": null}, "P2": {"Vzz_1e21_V_per_m2": 2.42, "asymmetry": 0.33}, "P3": {"Vzz_1e21_V_per_m2": -2.11, "asymmetry": 0.69}, "P4": {"Vzz_1e21_V_per_m2": 4.3, "asymmetry": 0.92}}}, "ground_state": {"method": "r²SCAN", "program": "dft", "energy_above_hull_meV_per_atom": 0, "magnetic_order": "none"}, "notes_on_the_results": {"notes": ["In 10²¹ V/m², Vzz comes out as +0.15 (asymmetry 0.56) at P1. That isn't given as a value, since it changes much with the k-points.", "At Rh1, Rh2, Rh3, Rh4, Rh5, P2, P3 and P4, a coarser mesh of k-points may change the gradient by up to a quarter, or by 0.04 × 10²¹ V/m² where it is small.", "Where the asymmetry is near 1, Vzz's sign and axis say little."]}, "run_times": {"this_property": ["r²SCAN single point with electric field gradients, 2 runs (42 atoms): 38 s (105 k-points) and 64 s (144 k-points) on 16 vCPUs (AMD EPYC)."]}}